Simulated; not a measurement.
{"formula": "Fe2OF3", "space_group": "Imma", "property": "band gap", "method": {"name": "HSE06, without phonons or spin–orbit coupling", "program": "dft", "known_error": "In our tests on 44 magnetic insulators of 3d metals, HSE06 missed the measured gap, mostly an edge of absorption, by 0.7 eV on average, and was usually too wide."}, "notes": ["The least direct gap is taken within one spin.", "Coordinates of k are in the reciprocal axes of the conventional cell.", "The remaining notes are on the crystal's structure and ground state.", "r²SCAN+U can choose the wrong magnetic order, or give one to a crystal that really has none."], "caution": "The crystal's structure or ground state is in some doubt; see the notes after the results.", "structure": {"cell": {"a": 6.149, "b": 6.856, "c": 6.594}, "sites": [["Fe", "4c", 0.25, 0.25, 0.25], ["Fe", "4e", 0, 0.25, 0.7117], ["O", "4e", 0, 0.25, 0.4226], ["F", "4e", 0, 0.25, 0.0336], ["F", "8g", 0.25, 0.5416, 0.25]], "relaxed_in": "r²SCAN+U (U = 2.5 eV on Fe)", "starting_structure": "a calculated one from the Materials Project"}, "values": {"band_gap_eV": 1.14, "gap_type": "between opposite spins", "valence_top_at": "Γ", "conduction_bottom_at": "Γ", "least_direct_gap_eV": 2.74, "least_direct_gap_at": "zone-boundary point k = (0, 0.5, 0.5)", "sizes_of_the_largest_moments_within_atomic_spheres_μB": {"Fe": 4.0, "O": 0.21}}, "ground_state": {"method": "r²SCAN+U", "program": "dft", "energy_above_hull_meV_per_atom": 43, "band_gap_eV": 0.66, "magnetic_order": "ferrimagnetic"}, "notes_on_the_results": {"notes": ["The valence top is in the majority spin, and the conduction bottom in the other.", "The remaining notes are on the crystal's structure and ground state.", "Another structure of this formula, one from the Materials Project in space group Amm2, lies 14 meV per atom below the crystal."]}, "run_times": {"this_property": ["HSE06 single point with band energies, 2 runs (12 atoms, 4×4×4 k-mesh, bands at 2 k-points, spin-polarised): 32 to 39 s each on 16 vCPUs (AMD EPYC).", "PBEsol+U single point, 2 runs (12 atoms, 3×3×3 k-mesh, spin-polarised): 6 s each on 4 vCPUs (AMD EPYC).", "PBEsol+U search for the lowest filling of the orbitals (12 atoms, 3×3×3 k-mesh, spin-polarised, light settings): 15 s on 4 vCPUs (AMD EPYC).", "Together these used 21 vCPU-minutes."]}}